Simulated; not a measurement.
{"series": "Core levels of the products of the adsorption of the methylaluminium chlorides on bare Mo(110)", "what_changes": "the number of Cl", "about": "These values are gathered from the members' own records, and the series may have further members that aren't given here. A pair of members is compared in the methods that have both. The methods disagree on it if two put it in opposite orders, each by more than any stated margin, and it's otherwise too close to tell if one is within that margin. Signs are counted likewise. A percentage is null where the mean size is within the margin. Agreement between methods doesn't show that they're right.", "quantities": [{"quantity": "Al 2p3/2 binding energy from the Fermi level, in eV", "methods_and_checks": ["Plane-wave PAW DFT in VASP 6.6.1, as the difference of total energies with and without a core hole, corrected on a surface for the hole's periodic images. Each functional takes the same structure, which r²SCAN+rVV10 in our DFT code relaxed, mostly from a learned potential's proposal. Each element's binding energies are tied to one measured line, so the functionals' agreement on their size shows little, and it's their changes between members that test them. The runs have a frozen core, and on our test molecules r²SCAN's 2p shifts of Al, Si, P and S were on average 6 to 7% larger than all-electron PySCF's, by up to 0.6 eV, and some metals' were off by as large a share or more. A small shift whose initial- and final-state parts nearly cancel can be off by a larger one. A member with unlike atoms of an element gives the sort that its note names. Unless the quantity names an element, that atom can be of another element from one member to the next, as the one that binds comes first. Outside metals each face has its own zero, its vacuum level, so a change of binding energy between faces includes that of their potentials, and spectra wouldn't show it as it stands. Members can differ in their site and coverage, and their own records have the known errors."], "members": [{"member": "AlMe2Cl", "note": "2p3/2 of Al in C2H6Al, bonded to 2 C, and to 3 Mo of the surface; its sort is unchecked against measurements", "r²SCAN": 72.17, "RPBE": 72.25, "PBEsol": 72.25}, {"member": "AlMeCl2", "note": "2p3/2 of Al in CH3Al, bonded to C, and to 4 Mo of the surface; its sort is unchecked against measurements", "r²SCAN": 71.93, "RPBE": 72.04, "PBEsol": 72.09}, {"member": "AlCl3", "note": "2p3/2 of Al in AlCl, bonded to Cl, and to 4 Mo of the surface; its sort is unchecked against measurements", "r²SCAN": 72.49, "RPBE": 72.55, "PBEsol": 72.59}], "agreement": {"margin": 0.1, "all methods": {"on_each_member's_sign": {"agree": 3, "disagree": 0}, "on_each_pair's_order": {"agree": 3, "disagree": 0}}, "RPBE against r²SCAN": {"on_each_member's_sign": {"agree": 3, "disagree": 0}, "on_each_pair's_order": {"agree": 3, "disagree": 0}, "mean_difference": 0.0833, "mean_absolute_difference_as_percent_of_the_mean_size": 0.1, "mean_absolute_difference_in_changes_between_members_as_percent_of_their_mean_size": 8.9}, "PBEsol against r²SCAN": {"on_each_member's_sign": {"agree": 3, "disagree": 0}, "on_each_pair's_order": {"agree": 3, "disagree": 0}, "mean_difference": 0.113, "mean_absolute_difference_as_percent_of_the_mean_size": 0.2, "mean_absolute_difference_in_changes_between_members_as_percent_of_their_mean_size": 14.3}}}, {"quantity": "shift of the named atom's line from the free molecule's, in eV", "methods_and_checks": ["Plane-wave PAW DFT in VASP 6.6.1, as the difference of total energies with and without a core hole, corrected on a surface for the hole's periodic images. Each functional takes the same structure, which r²SCAN+rVV10 in our DFT code relaxed, mostly from a learned potential's proposal. Each element's binding energies are tied to one measured line, so the functionals' agreement on their size shows little, and it's their changes between members that test them. The runs have a frozen core, and on our test molecules r²SCAN's 2p shifts of Al, Si, P and S were on average 6 to 7% larger than all-electron PySCF's, by up to 0.6 eV, and some metals' were off by as large a share or more. A small shift whose initial- and final-state parts nearly cancel can be off by a larger one. A member with unlike atoms of an element gives the sort that its note names. Unless the quantity names an element, that atom can be of another element from one member to the next, as the one that binds comes first. Outside metals each face has its own zero, its vacuum level, so a change of binding energy between faces includes that of their potentials, and spectra wouldn't show it as it stands. Members can differ in their site and coverage, and their own records have the known errors."], "members": [{"member": "AlMe2Cl", "note": "2p3/2 of Al in C2H6Al, bonded to 2 C, and to 3 Mo of the surface; counted from free AlMe2Cl's Al bonded to 2 C and Cl; its sort is unchecked against measurements", "r²SCAN": -3.65, "RPBE": -3.64, "PBEsol": -3.38}, {"member": "AlMeCl2", "note": "2p3/2 of Al in CH3Al, bonded to C, and to 4 Mo of the surface; counted from free AlMeCl2's Al bonded to C and 2 Cl; its sort is unchecked against measurements", "r²SCAN": -4.98, "RPBE": -4.88, "PBEsol": -4.56}, {"member": "AlCl3", "note": "2p3/2 of Al in AlCl, bonded to Cl, and to 4 Mo of the surface; counted from free AlCl3's Al bonded to 3 Cl; its sort is unchecked against measurements", "r²SCAN": -5.52, "RPBE": -5.39, "PBEsol": -5.08}], "agreement": {"margin": 0.1, "all methods": {"on_each_member's_sign": {"agree": 3, "disagree": 0}, "on_each_pair's_order": {"agree": 3, "disagree": 0}}, "RPBE against r²SCAN": {"on_each_member's_sign": {"agree": 3, "disagree": 0}, "on_each_pair's_order": {"agree": 3, "disagree": 0}, "mean_difference": 0.08, "mean_absolute_difference_as_percent_of_the_mean_size": 1.7, "mean_absolute_difference_in_changes_between_members_as_percent_of_their_mean_size": 6.4}, "PBEsol against r²SCAN": {"on_each_member's_sign": {"agree": 3, "disagree": 0}, "on_each_pair's_order": {"agree": 3, "disagree": 0}, "mean_difference": 0.377, "mean_absolute_difference_as_percent_of_the_mean_size": 8.0, "mean_absolute_difference_in_changes_between_members_as_percent_of_their_mean_size": 9.1}}}, {"quantity": "Cl 2p3/2 binding energy from the Fermi level, in eV", "methods_and_checks": ["Plane-wave PAW DFT in VASP 6.6.1, as the difference of total energies with and without a core hole, corrected on a surface for the hole's periodic images. Each functional takes the same structure, which r²SCAN+rVV10 in our DFT code relaxed, mostly from a learned potential's proposal. Each element's binding energies are tied to one measured line, so the functionals' agreement on their size shows little, and it's their changes between members that test them. The runs have a frozen core, and on our test molecules r²SCAN's 2p shifts of Al, Si, P and S were on average 6 to 7% larger than all-electron PySCF's, by up to 0.6 eV, and some metals' were off by as large a share or more. A small shift whose initial- and final-state parts nearly cancel can be off by a larger one. A member with unlike atoms of an element gives the sort that its note names. Unless the quantity names an element, that atom can be of another element from one member to the next, as the one that binds comes first. Outside metals each face has its own zero, its vacuum level, so a change of binding energy between faces includes that of their potentials, and spectra wouldn't show it as it stands. Members can differ in their site and coverage, and their own records have the known errors."], "members": [{"member": "AlMe2Cl", "note": "2p3/2 of Cl, bonded to 3 Mo of the surface; its sort is unchecked against measurements", "r²SCAN": 199.43, "RPBE": 199.46, "PBEsol": 199.5}, {"member": "AlMeCl2", "note": "2p3/2 of Cl, bonded to 3 Mo of the surface; its sort is unchecked against measurements", "r²SCAN": 199.46, "RPBE": 199.5, "PBEsol": 199.54}, {"member": "AlCl3", "note": "2p3/2 of Cl, bonded to 3 Mo of the surface; its sort is unchecked against measurements", "r²SCAN": 199.42, "RPBE": 199.46, "PBEsol": 199.51}], "agreement": {"margin": 0.1, "all methods": {"on_each_member's_sign": {"agree": 3, "disagree": 0}, "on_each_pair's_order": {"agree": 0, "disagree": 0, "too_close_to_tell": 3}}, "RPBE against r²SCAN": {"on_each_member's_sign": {"agree": 3, "disagree": 0}, "on_each_pair's_order": {"agree": 0, "disagree": 0, "too_close_to_tell": 3}, "mean_difference": 0.0367, "mean_absolute_difference_as_percent_of_the_mean_size": 0.0, "mean_absolute_difference_in_changes_between_members_as_percent_of_their_mean_size": null}, "PBEsol against r²SCAN": {"on_each_member's_sign": {"agree": 3, "disagree": 0}, "on_each_pair's_order": {"agree": 0, "disagree": 0, "too_close_to_tell": 3}, "mean_difference": 0.08, "mean_absolute_difference_as_percent_of_the_mean_size": 0.0, "mean_absolute_difference_in_changes_between_members_as_percent_of_their_mean_size": null}}}, {"quantity": "C 1s binding energy from the Fermi level, in eV", "methods_and_checks": ["Plane-wave PAW DFT in VASP 6.6.1, as the difference of total energies with and without a core hole, corrected on a surface for the hole's periodic images. Each functional takes the same structure, which r²SCAN+rVV10 in our DFT code relaxed, mostly from a learned potential's proposal. Each element's binding energies are tied to one measured line, so the functionals' agreement on their size shows little, and it's their changes between members that test them. The runs have a frozen core, and on our test molecules r²SCAN's 2p shifts of Al, Si, P and S were on average 6 to 7% larger than all-electron PySCF's, by up to 0.6 eV, and some metals' were off by as large a share or more. A small shift whose initial- and final-state parts nearly cancel can be off by a larger one. A member with unlike atoms of an element gives the sort that its note names. Unless the quantity names an element, that atom can be of another element from one member to the next, as the one that binds comes first. Outside metals each face has its own zero, its vacuum level, so a change of binding energy between faces includes that of their potentials, and spectra wouldn't show it as it stands. Members can differ in their site and coverage, and their own records have the known errors."], "members": [{"member": "AlMe2Cl", "note": "1s of C in C2H6Al, bonded to 3 H and Al, and to Mo of the surface; its sort is unchecked against measurements", "r²SCAN": 283.38, "RPBE": 283.45, "PBEsol": 283.48}, {"member": "AlMeCl2", "note": "1s of C in CH3Al, bonded to 3 H and Al; its own record has a doubt; its sort is unchecked against measurements", "r²SCAN": 283.36, "RPBE": 283.46, "PBEsol": 283.46}], "agreement": {"margin": 0.1, "all methods": {"on_each_member's_sign": {"agree": 2, "disagree": 0}, "on_each_pair's_order": {"agree": 0, "disagree": 0, "too_close_to_tell": 1}}, "RPBE against r²SCAN": {"on_each_member's_sign": {"agree": 2, "disagree": 0}, "on_each_pair's_order": {"agree": 0, "disagree": 0, "too_close_to_tell": 1}, "mean_difference": 0.085, "mean_absolute_difference_as_percent_of_the_mean_size": 0.0, "mean_absolute_difference_in_changes_between_members_as_percent_of_their_mean_size": null}, "PBEsol against r²SCAN": {"on_each_member's_sign": {"agree": 2, "disagree": 0}, "on_each_pair's_order": {"agree": 0, "disagree": 0, "too_close_to_tell": 1}, "mean_difference": 0.1, "mean_absolute_difference_as_percent_of_the_mean_size": 0.0, "mean_absolute_difference_in_changes_between_members_as_percent_of_their_mean_size": null}}}, {"quantity": "shift from the substrate's own line, of a surface atom that the species has changed, in eV", "methods_and_checks": ["Plane-wave PAW DFT in VASP 6.6.1, as the difference of total energies with and without a core hole, corrected on a surface for the hole's periodic images. Each functional takes the same structure, which r²SCAN+rVV10 in our DFT code relaxed, mostly from a learned potential's proposal. Each element's binding energies are tied to one measured line, so the functionals' agreement on their size shows little, and it's their changes between members that test them. The runs have a frozen core, and on our test molecules r²SCAN's 2p shifts of Al, Si, P and S were on average 6 to 7% larger than all-electron PySCF's, by up to 0.6 eV, and some metals' were off by as large a share or more. A small shift whose initial- and final-state parts nearly cancel can be off by a larger one. A member with unlike atoms of an element gives the sort that its note names. Unless the quantity names an element, that atom can be of another element from one member to the next, as the one that binds comes first. Outside metals each face has its own zero, its vacuum level, so a change of binding energy between faces includes that of their potentials, and spectra wouldn't show it as it stands. Members can differ in their site and coverage, and their own records have the known errors."], "members": [{"member": "AlMe2Cl", "note": "3d5/2 of surface Mo bonded to 10 Mo, and to C and Al of the species; its sort is unchecked against measurements", "r²SCAN": -0.12, "RPBE": -0.13, "PBEsol": -0.13}, {"member": "AlMeCl2", "note": "3d5/2 of surface Mo bonded to 10 Mo, and to Cl of the species; its sort is unchecked against measurements", "r²SCAN": -0.15, "RPBE": -0.17, "PBEsol": -0.17}, {"member": "AlCl3", "note": "3d5/2 of surface Mo bonded to 10 Mo, and to Cl of the species; its sort is unchecked against measurements", "r²SCAN": -0.15, "RPBE": -0.17, "PBEsol": -0.16}], "agreement": {"margin": 0.1, "all methods": {"on_each_member's_sign": {"agree": 3, "disagree": 0}, "on_each_pair's_order": {"agree": 0, "disagree": 0, "too_close_to_tell": 3}}, "RPBE against r²SCAN": {"on_each_member's_sign": {"agree": 3, "disagree": 0}, "on_each_pair's_order": {"agree": 0, "disagree": 0, "too_close_to_tell": 3}, "mean_difference": -0.0167, "mean_absolute_difference_as_percent_of_the_mean_size": 11.9, "mean_absolute_difference_in_changes_between_members_as_percent_of_their_mean_size": null}, "PBEsol against r²SCAN": {"on_each_member's_sign": {"agree": 3, "disagree": 0}, "on_each_pair's_order": {"agree": 0, "disagree": 0, "too_close_to_tell": 3}, "mean_difference": -0.0133, "mean_absolute_difference_as_percent_of_the_mean_size": 9.5, "mean_absolute_difference_in_changes_between_members_as_percent_of_their_mean_size": null}}}]}